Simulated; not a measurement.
{"formula": "ScZr9O20", "space_group": "P1", "property": "surface energy and work function", "of": {"face": "(1 1 0)", "terminations": ["5 O, with ScZr4 at 1.02 Å beneath it as cut", "5 O, with 5 Zr at 1.01 Å beneath it as cut"]}, "method": {"name": "r²SCAN on a slab", "program": "dft", "known_error": "In our r²SCAN tests on four faces of Fe and Ni, work functions were 0.25 to 1.0 eV too low, and Fe's mean surface energy matched measurement; other magnets' are untested."}, "notes": ["The slab was started in the crystal's magnetic order, and no other was tried at the face.", "The surface stress is rough: in our test on one face of a metal, it went from 0.8 to 1.9 N/m with the mesh and the thickness.", "The cut breaks 27.5 Zr–O (2.29 to 2.48 Å) and 3.1 Sc–O (2.43 to 2.49 Å) bonds per nm², for the two new faces together.", "The slab's two sides differ, so its energy and stress are their means, and any pair of numbers is in the order of the terminations.", "The slab is bare and stoichiometric. A learned potential (PET-OMat) chose its cut and starting positions, from which r²SCAN relaxed it, with its middle held. A reconstruction may have been missed, and no other thickness was tried.", "The remaining notes are on the crystal's structure and ground state.", "Without a U, r²SCAN can turn an insulating oxide or halide with moments into a metal.", "r²SCAN can give a metal moments that are too large, or that the real one lacks, and can choose the wrong order."], "caution": "Some of these results are doubtful; see the notes after them.", "values": {"mean_surface_energy_J_per_m2": 1.14, "work_function_eV": null, "mean_tensile_surface_stress_averaged_over_directions_N_per_m": 0.8, "outer_atoms_move_out_from_slab_middle_A": [{"O": {"least": -0.31, "greatest": 0.08}}, {"O": {"least": -0.25, "greatest": 0.07}}]}, "structure": {"cell": {"a": 6.317, "b": 7.281, "c": 8.083, "alpha": 77.34, "beta": 75.37, "gamma": 72.56}, "sites": [["Sc", "1a", -0.0025, 0.0017, 0.0007], ["Zr", "1a", 0.0001, 0.4991, 0.9997], ["Zr", "1a", 0.198, 0.8005, 0.6092], ["Zr", "1a", 0.2003, 0.2989, 0.6042], ["Zr", "1a", 0.3889, 0.6061, 0.1983], ["Zr", "1a", 0.397, 0.0996, 0.1947], ["Zr", "1a", 0.6014, 0.8979, 0.8045], ["Zr", "1a", 0.6075, 0.3958, 0.8028], ["Zr", "1a", 0.7957, 0.1985, 0.3935], ["Zr", "1a", 0.7944, 0.7019, 0.3979], ["O", "1a", 0.0223, 0.6681, 0.1668], ["O", "1a", 0.0728, 0.2258, 0.1479], ["O", "1a", 0.1063, 0.076, 0.4662], ["O", "1a", 0.1841, 0.6225, 0.4424], ["O", "1a", 0.2178, 0.4818, 0.762], ["O", "1a", 0.291, 0.0171, 0.731], ["O", "1a", 0.319, 0.8822, 0.0592], ["O", "1a", 0.381, 0.4199, 0.0394], ["O", "1a", 0.4108, 0.2731, 0.362], ["O", "1a", 0.4753, 0.8244, 0.3409], ["O", "1a", 0.5203, 0.6747, 0.6605], ["O", "1a", 0.5821, 0.2282, 0.6352], ["O", "1a", 0.6117, 0.0879, 0.9556], ["O", "1a", 0.6794, 0.6187, 0.9413], ["O", "1a", 0.7057, 0.4814, 0.2653], ["O", "1a", 0.7774, 0.0161, 0.2392], ["O", "1a", 0.8126, 0.8778, 0.5622], ["O", "1a", 0.8867, 0.4246, 0.538], ["O", "1a", 0.9259, 0.279, 0.8583], ["O", "1a", 0.9764, 0.8208, 0.8432]], "relaxed_in": "r²SCAN", "starting_structure": "a calculated one from the Materials Project", "slab": {"atoms": 90, "thickness_A": 15.6, "surface_cell": {"a": 8.08, "b": 8.08, "gamma": 90.0}}}, "ground_state": {"method": "r²SCAN", "program": "dft", "energy_above_hull_meV_per_atom": 74, "magnetic_order": "ferromagnetic", "kind_of_order_is_decided_in_this_method": false}, "notes_on_the_results": {"notes": ["The crystal has next to no gap, but the slab has one of 0.53 eV, and its Fermi level is taken at the middle of that. So its levels are unreliable, and aren't given as values.", "By its gap, even the slab's middle seems to have lost the crystal's carriers. So the surface energy and stress may depend on the slab's thickness, and needn't be a thick crystal's.", "Another cut of this face gives 1.14 J/m², as the mean of its two sides.", "The remaining notes are on the crystal's structure and ground state.", "The magnetic order is undecided, since the lowest states are too close to rank with confidence.", "The ground state's Fermi level lies about 0.2 eV below a gap of about 4.4 eV, with 1 hole between them for every 30 atoms. A functional without exact exchange, or a high symmetry, can spread out a carrier that the real crystal traps."]}, "run_times": {"this_property": ["The learned potential PET-OMat, first guess at the structure, which DFT may not use (30 atoms): 15 s on 4 vCPUs (AMD EPYC).", "The learned potential PET-OMat, screening and relaxations of candidate slabs, 6 runs: from 10 s (at most 96 atoms) to 8.0 min (at most 96 atoms, 8 faces) on 16 vCPUs (AMD EPYC), summing to 22 min.", "r²SCAN relaxation in a fixed cell, 4 runs (spin-polarised, cell with vacuum): from 15 min (90 atoms, 25 k-points, 13 steps) to 29 min (120 atoms, 20 k-points, 19 steps) on 16 vCPUs (AMD EPYC), summing to 83 min.", "r²SCAN single point, 7 runs (spin-polarised): from 5.0 min (30 atoms, 637 k-points) to 12 min (120 atoms, 35 k-points, cell with vacuum) on 16 vCPUs (AMD EPYC), summing to 52 min.", "r²SCAN single point with band energies, 3 runs (spin-polarised, cell with vacuum): from 8.7 min (90 atoms, 49 k-points, bands at 20 k-points) to 16 min (120 atoms, 35 k-points, bands at 17 k-points) on 16 vCPUs (AMD EPYC), summing to 35 min.", "Together these used 51 vCPU-hours.", "These runs were for 4 cuts of its faces together."]}}